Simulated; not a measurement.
{"formula": "Ni2S", "space_group": "C2/c", "property": "optical response and colour of a metal", "method": {"name": "r²SCAN", "program": "dft", "known_error": "In our tests on 21 metals, its reflectance near 633 nm missed the measured one by 4 percentage points in the median, but by 19 to 28 in copper, TiN and AuAl₂, and in an earlier test by 38 in VN."}, "notes": ["The spectrum is that of independent particles, without local fields or spin–orbit coupling. The free electrons' damping isn't calculated, but taken as 0.1 eV. The transitions between bands are smeared by 0.1 eV, and their lifetimes, which would smooth peaks and dips, are left out.", "A reflectance is a flat surface's at normal incidence, and the colour is that of its mirror reflection in daylight. They and ε are means over polarisations. The film is free-standing and has that mean ε, and the sunlight is AM1.5G. The sphere is far smaller than the wavelength, and a value for a range is a mean over photon energy. The dip is the lowest clear local minimum from 390 to 750 nm, and its place is only rough.", "The lowest plasmon is taken as the first energy at which ε₁ rises through zero with an ε₂ under 2, or under 5 if that zero is sharp. The strongest peak of energy loss can lie far higher. Over 8 eV ε₁ often grazes zero, so the plasmon can be many eV wide, and another zero could have counted. Its energy hasn't been tested against measurement."], "caution": "The crystal's structure or ground state is in some doubt; see the notes after the results.", "structure": {"cell": {"a": 4.003, "b": 6.855, "c": 5.665, "beta": 95.06}, "sites": [["Ni", "8f", 0.2494, 0.0843, 0.1023], ["S", "4e", 0, 0.8409, 0.25]], "relaxed_in": "r²SCAN", "starting_structure": "a calculated one from the Alexandria database"}, "values": {"unscreened_plasma_energy_of_free_electrons_eV": 2.68, "least_unscreened_plasma_energy_over_polarisations_eV": 2.1, "polarisation_of_plasmon_and_onset": "in the direction in which the crystal conducts best", "lowest_plasmon_eV": 21.4, "interband_onset_eV": null, "reflectance_percent": {"450 nm": 43, "550 nm": 51, "633 nm": 51, "650 nm": 51}, "permittivity_at_633_nm": {"ε1": 1.8, "ε2": 17}, "dip_in_reflectance": {"wavelength_nm": 440, "reflectance_percent": 42}, "interband_ε2": {"0.5 eV": 40, "0.75 eV": 40, "1 eV": 33, "1.25 eV": 29, "1.5 eV": 22, "2 eV": 17, "3 eV": 13, "5 eV": 3.8}, "colour_CIELAB": {"L*": 77, "a*": -3, "b*": 6, "C*": 7}, "sunlight_absorbed_by_an_opaque_piece_percent": 46, "daylight_through_a_10_nm_film_percent": 27, "width_of_hyperbolic_range_eV": 0.0, "absorption_of_a_small_sphere_in_water_um2_per_um3": {"400 to 700 nm": 18, "700 to 1350 nm": 6.1}, "mean_interband_ε2_from_800_to_2500_nm": 33}, "ground_state": {"method": "r²SCAN", "program": "dft", "energy_above_hull_meV_per_atom": 98, "magnetic_order": "none"}, "notes_on_the_results": {"notes": ["The free electrons' plasma energy is 2.68 eV (3.3 at 39° from a, 2.6 along b and 2.1 at 44° from c). The plasmon is given for light polarised in the direction in which the crystal conducts best. That polarisation's ε₁ first rises through zero at 1.27 eV, but with an ε₂ of 17 that is too damped to count as a plasmon. The lowest zero that is sharp, or has little loss, is the plasmon at 21.40 eV.", "For light polarised in the direction in which the crystal conducts best, the ε₂ of the transitions between bands is already over 1 at 0.3 eV, the lowest energy that is looked at, so no onset is given. A clear window, in which it stays under 1 just above the plasmon, is looked for only where the plasmon lies under 5 eV.", "At 633 nm, by axis, ε is −2.8 + 15i at 5° from c, 0.47 + 15i nearly perpendicular to the bc plane and 7.7 + 22i along b.", "Between 0.5 and 5 eV, a small sphere of it in water absorbs with its most prominent peak at 4.88 eV, where its cross-section for each volume is 88 μm² per μm³ and ε is −1.9 + 3.7i for the polarisation that absorbs most. The sphere's plasmon needs ε₁ near −3.5 and a small ε₂.", "From 0.3 eV, the lowest energy that is looked at, to 3.39 eV, ε₁ is negative for one polarisation and positive for another, and that is the widest of several such stretches. But to count as hyperbolic it has to be larger in size than ε₂ in both, and no such range is 0.05 eV wide. Within that stretch it comes nearest at 0.43 eV, where ε is −39 + 63i at 42° from c and 26 + 41i at 47° from a.", "The remaining notes are on the crystal's structure and ground state.", "Another structure of this formula, one from Alexandria in space group Cmc2_1, lies 28 meV per atom below the crystal."]}, "run_times": {"this_property": ["r²SCAN single point with independent-particle optics (6 atoms, 768 k-points, 384-point k-mesh for the optics, 90 bands, k·p interpolation between the k-points): 2.3 min on 4 vCPUs (Intel Xeon)."]}}